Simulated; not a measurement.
{"film": "amorphous TeO₂", "guest": "Rb", "charge": "+1", "method": "Plane-wave PAW DFT in our DFT code, at Γ, in fixed periodic cells with one added atom of the guest. Many starts were proposed by a learned potential, and r²SCAN found every structure here, with a cutoff of 330 eV, coarse grids and a held total spin. Energies are single points at those structures, with a free spin and the program's search for lower electronic states, in r²SCAN, r²SCAN+rVV10 and PBEsol at 570 eV, and in HSE06 and DD-PBE0 at 510 eV. (The cutoffs are smooth, and the program's warnings quote their upper ends, 10% higher.) Another method may prefer another site, spin or path than r²SCAN's. DD-PBE0 is PBE0 with 1/ε∞ of exact exchange, here 0.22. A full shell with a wide gap was tested for a magnetic state only in r²SCAN. There is no spin–orbit coupling, and no thermal or zero-point term. A cell's highest filled and lowest empty Kohn–Sham levels are given where they lie at the guest, shifted for its images, which can put them outside the gap.", "cells": "The film is modelled by 6 periodic cells, with no surface, which were chosen from 8 for a low energy and a wide gap. First the learned potential PET-MAD-S 1.6 quenched them from the melt at a median rate of about 50 K/ps, with springs to keep hot anions from pairing. r²SCAN, in an earlier build of our DFT code, then aged each by keeping whichever of over 100 local disturbances lowered it, and r²SCAN+rVV10 relaxed it to zero stress. This record uses 2 of them.", "check_against_measurements": "This film and charge haven't been checked. In the method's main check, which it missed, singly charged ions' barriers in SiO₂ and As₂Se₃ were about a quarter too low. Six looser comparisons were from 56% too low to 31% too high, and four disputed or doubtful measurements were missed by factors of 2 to 9.", "known_errors": "Cells' barriers scatter by a median 21% of their mean. A missed chain leaves a barrier too high, and a missed site too low. Searched twice as hard from another seed, 11 barriers under 2.8 eV moved by a mean of 7% (37% at worst). Higher ones are usually too high: 11 moved by a mean of 12% (39% at worst), mostly downwards. The RPA, at r²SCAN's structures, differed from 113 full shells' barriers by a mean of 4%, and VASP's r²SCAN from 14 barriers by 1%. In cells four times as large, 9 barriers at charge +1 moved by a mean of 1.4%, and 3 other saddles weren't found again. Real films have rarer and deeper traps, and other defects, than a few small cells do.", "film_alone": {"atoms_in_a_cell": {"O": 68, "Te": 34}, "density_g_per_cm3": 5.61, "r²SCAN_permittivity_at_Γ_as_a_median_of_three_cells": {"static": 24.56, "optical": 4.49}, "gap_at_Γ_eV": {"r²SCAN": 3.12, "r²SCAN+rVV10": 3.09, "PBEsol": 2.74, "HSE06": 3.91, "DD-PBE0": 4.42}}, "definitions": "A cell's barrier is the highest top on the lowest chain of hops found that takes the guest from its lowest site to a site at least 10 Å away, and counts from the lowest site. The search, in r²SCAN, pulled the guest from the low sites in many directions, ran elastic bands between some of them, converged the saddles that mattered, and relaxed to both sides of each. The other methods were run only at the first site and r²SCAN's one or two highest tops, so they can miss their own highest. It's that atom's own barrier, with no field and no other defect. The charge is the whole cell's, and the barrier has no correction for its images. The film's strain energy is that of its atoms as they stand, with the guest taken away, over the untouched film. Its lasting change compares the last site with the first, each emptied and relaxed. Two of the film's atoms count as bonded up to 0.33 Å over their covalent radii's sum, unless both are Si, Ge, B or P and they share two or more N, O or C neighbours. A bond is listed as broken or made only if their distance also changes by over 0.5 Å, and a metal's contacts with metals, Si or Ge aren't listed.", "this_charge's_mean_energy_over_the_stablest_at_mid-gap_eV": {"r²SCAN": 0.0, "HSE06": 0.0}, "mean_barrier_eV": {"r²SCAN": 2.03, "r²SCAN+rVV10": 2.04, "PBEsol": 1.69, "HSE06": 1.92, "DD-PBE0": 1.92}, "methods_spread_percent_of_r²SCAN's": 17, "methods_agree_on_the_cells'_order": true, "rates": {"about": "log₁₀ of the rate a second of such a move, from each method's mean barrier, with an assumed prefactor of 10¹³ a second, no field, and the film and the charge unchanged. An error of 0.2 eV is 1.5 powers of ten at 400 °C.", "100 °C": {"r²SCAN": -14.4, "r²SCAN+rVV10": -14.6, "PBEsol": -9.8, "HSE06": -12.9, "DD-PBE0": -12.9, "r²SCAN's_slowest_and_fastest_cells": [-16.4, -12.4]}, "400 °C": {"r²SCAN": -2.2, "r²SCAN+rVV10": -2.3, "PBEsol": 0.3, "HSE06": -1.4, "DD-PBE0": -1.4, "r²SCAN's_slowest_and_fastest_cells": [-3.3, -1.1]}}, "by_cell": {"cell 1": {"search": "128 pulls and 7 bands met 43 sites and 7 converged saddles, in 4,654 force calls, of which the last 4,078 gained little or nothing.", "barrier_eV": {"r²SCAN": 2.18, "r²SCAN+rVV10": 2.19, "PBEsol": 1.87, "HSE06": 2.02, "DD-PBE0": 2.05}, "r²SCAN": {"lowest_site": {"film's_bonds_changed": {"broken": {"Te–O": 1}}, "neighbours_Å": "O 2.54, O 2.66, O 2.75, O 2.86, O 2.91, O 2.91, O 3.02, Te 3.12, O 3.27, O 3.29, Te 3.52", "guest's_Bader_charge_e": 0.85, "cell's_moment_μB": 0, "film's_strain_energy_eV": 0.89, "atoms_within_3.6_Å_of_the_guest_xyz": "O 1.73 -0.19 1.85; O 1.65 2.04 0.44; O -2.35 -1.12 0.88; O -1.21 0.80 2.47; O -2.23 0.00 -1.86; O 2.40 0.28 -1.63; O 0.34 -2.54 1.60; Te -1.11 -1.46 -2.52; O 2.03 -2.28 -1.17; O 0.94 2.37 -2.08; Te -2.37 2.60 -0.24"}, "highest_top": {"distance_from_the_lowest_site_Å": 7.2, "film's_bonds_changed_since_then": {"broken": {"Te–O": 1}, "made": {"Te–O": 1}}, "neighbours_Å": "O 2.53, O 2.56, O 2.63, O 2.65, Te 3.06, O 3.09, O 3.31, O 3.38", "guest's_Bader_charge_e": 0.83, "cell's_moment_μB": 0, "film's_strain_energy_eV": 2.02, "atoms_within_3.6_Å_of_the_guest_xyz": "O -1.85 0.83 1.52; O -0.32 1.21 -2.24; O 0.36 -0.52 2.55; O 1.41 -0.95 -2.03; Te 2.09 -2.23 -0.09; O 0.74 3.00 0.12; Te -0.33 1.21 2.89; O -1.88 2.64 -0.69; O 3.29 0.67 -0.32; Te -1.91 -0.47 -2.78; Te -0.21 3.08 -1.50; O 1.94 2.04 -2.09; Te 1.27 0.47 -3.28"}, "hops": [{"top_eV": 1.75, "neighbours_at_the_top_Å": "O 2.52, O 2.67, O 2.75, O 3.00, Te 3.01, O 3.06, O 3.09, O 3.11, O 3.29, O 3.42, Te 3.48", "next_site_eV": 1.31, "neighbours_there_Å": "O 2.57, O 2.57, O 2.80, O 2.81, O 2.86, O 2.89, Te 3.04, O 3.06, O 3.06, O 3.35", "guest_moves_Å": 5.9, "film's_largest_move_Å": 0.7, "lesser_sites_passed": 2}, {"top_eV": 2.18, "neighbours_at_the_top_Å": "O 2.53, O 2.56, O 2.63, O 2.65, Te 3.06, O 3.09, O 3.31, O 3.38", "next_site_eV": 0.72, "neighbours_there_Å": "O 2.54, O 2.68, O 2.77, O 2.98, Te 3.15, O 3.19, Te 3.22, O 3.25, O 3.40", "guest_moves_Å": 3.5, "film's_largest_move_Å": 0.6}, {"top_eV": 1.58, "neighbours_at_the_top_Å": "O 2.52, O 2.60, O 2.64, Te 3.17, O 3.25, O 3.38", "next_site_eV": 0.0, "neighbours_there_Å": "O 2.54, O 2.66, O 2.75, O 2.86, O 2.91, O 2.91, O 3.02, Te 3.12, O 3.27, O 3.29, Te 3.52", "guest_moves_Å": 6.0, "film's_largest_move_Å": 0.6, "lesser_sites_passed": 3}], "film's_bonds_changed_at_the_end": "none", "lasting_change_in_the_film_eV": 0.0}}, "cell 2": {"search": "145 pulls and 8 bands met 55 sites and 16 converged saddles, in 7,451 force calls, of which the last 3,733 gained little or nothing.", "barrier_eV": {"r²SCAN": 1.88, "r²SCAN+rVV10": 1.89, "PBEsol": 1.51, "HSE06": 1.81, "DD-PBE0": 1.8}, "r²SCAN": {"lowest_site": {"film's_bonds_changed": "none", "neighbours_Å": "O 2.62, O 2.73, O 2.78, O 2.90, O 2.96, O 3.24, O 3.24, Te 3.44", "guest's_Bader_charge_e": 0.86, "cell's_moment_μB": 0, "film's_strain_energy_eV": 0.61, "atoms_within_3.6_Å_of_the_guest_xyz": "O 1.06 -2.27 0.79; O 2.52 -0.17 1.03; O -0.98 2.51 0.69; O 1.50 -0.88 -2.32; O -2.24 0.48 1.88; O -0.50 0.78 -3.10; O -1.01 -1.78 2.51; Te -3.28 0.39 -0.97; Te -0.46 -1.30 -3.25"}, "highest_top": {"distance_from_the_lowest_site_Å": 9.3, "film's_bonds_changed_since_then": {"broken": {"Te–O": 7}, "made": {"Te–O": 7}}, "neighbours_Å": "O 2.65, O 2.76, O 2.77, O 2.85, O 3.20, O 3.24, Te 3.24, O 3.25", "guest's_Bader_charge_e": 0.85, "cell's_moment_μB": 0, "film's_strain_energy_eV": 2.33, "atoms_within_3.6_Å_of_the_guest_xyz": "O 0.65 -2.36 1.00; O -1.14 2.43 0.64; O 2.56 1.05 0.08; O -1.34 1.51 -2.00; O -1.77 -2.65 -0.28; Te 2.87 -0.22 1.42; O 2.84 -1.54 -0.18; Te -2.34 -1.28 -1.84; O -1.83 0.37 2.65; Te -0.76 3.02 -1.13; O -3.41 -0.42 -0.54"}, "hops": [{"top_eV": 1.49, "neighbours_at_the_top_Å": "O 2.65, O 2.76, O 2.76, O 2.98, Te 3.18", "next_site_eV": 0.85, "neighbours_there_Å": "O 2.59, O 2.80, O 2.83, O 2.93, O 3.06, Te 3.32, O 3.45", "guest_moves_Å": 4.4, "film's_largest_move_Å": 1.3, "lesser_sites_passed": 1}, {"top_eV": 1.84, "neighbours_at_the_top_Å": "O 2.65, O 2.66, O 2.72, O 2.72, O 2.81, O 2.96", "next_site_eV": 0.19, "neighbours_there_Å": "O 2.74, O 2.76, O 2.80, O 2.81, O 2.82, O 2.94, O 3.07, O 3.08, Te 3.52, Te 3.55", "guest_moves_Å": 5.7, "film's_largest_move_Å": 1.5}, {"top_eV": 1.88, "neighbours_at_the_top_Å": "O 2.65, O 2.76, O 2.77, O 2.85, O 3.20, O 3.24, Te 3.24, O 3.25", "next_site_eV": 1.18, "neighbours_there_Å": "O 2.64, O 2.72, O 2.80, O 2.88, O 2.88, Te 3.27, O 3.37", "guest_moves_Å": 4.4, "film's_largest_move_Å": 1.5}], "film's_bonds_changed_at_the_end": {"broken": {"Te–O": 6}, "made": {"Te–O": 7}}, "lasting_change_in_the_film_eV": 0.99}}}, "doubts": ["Some of these results are doubtful; see the notes after them."], "notes_on_the_results": {"doubts": ["In cell 2 the guest leaves the film damaged, so a lower way probably exists, which may be a collective one."]}, "run_times": ["further relaxations at one charge, in r²SCAN at the searches' cutoff, in our DFT code, 2 runs (103 atoms): 69 to 88 s each on one H100.", "a stretch of the search for hops, in r²SCAN at the searches' cutoff, in our DFT code, 2 runs (103 atoms): 495 to 737 s each on one H100.", "single points in r²SCAN, with the search for lower states, in our DFT code, 5 runs (102 to 103 atoms): 100 to 323 s each on 8 vCPUs (AMD EPYC 9755).", "single points in r²SCAN, then r²SCAN+rVV10, then PBEsol, with the search for lower states, in our DFT code, 5 runs (103 atoms): 93 to 183 s each on 8 vCPUs (AMD EPYC 9755).", "single points in HSE06, then DD-PBE0, with the search for lower states, in our DFT code, 5 runs (103 atoms): 16 to 24 s each on one H100.", "relaxations of the film with the guest taken out, in r²SCAN at the searches' cutoff, in our DFT code, 2 runs (102 atoms): 302 to 324 s each on 4 vCPUs (AMD EPYC 9755)."]}